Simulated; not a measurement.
{"formula": "Bi2FeTiO6", "space_group": "P1", "property": "band gap and magnetic moments under pressure", "method": {"name": "r²SCAN+U (U = 2.5 eV on Fe and 1.4 eV on Ti), from cells of slightly less and more volume with the shape and atoms relaxed, at 0 K", "program": "dft", "known_error": "In our tests of r²SCAN on nine mostly stiff crystals without moments, the gap's dE/d ln V was on average 1.0 eV from the measured one and its dE/dP 7 meV per GPa, though a soft crystal's error per GPa can be many times that, and those tests say nothing of a magnet's slopes."}, "notes": ["The slopes leave out spin–orbit coupling, which can change them.", "The remaining notes are on the crystal's structure and ground state.", "In our tests on oxides, the gap in r²SCAN with a U missed measured ones by 0.5 eV on average, and was about as often too wide as too narrow.", "With spin–orbit coupling a gap in r²SCAN+U is usually too narrow, so it needn't be nearer the real one than the gap without.", "r²SCAN+U can choose the wrong magnetic order, or give one to a crystal that really has none.", "With a U, an order of the d orbitals can distort a crystal far more than it really does."], "caution": "Some of these results are doubtful; see the notes after them.", "values": {"gap_slope_with_pressure_meV_per_GPa": null, "gap_slope_with_log_volume_eV": null, "least_direct_gap_slope_with_log_volume_eV": 1.3, "log_moment_slope_with_log_volume": 0.0, "hydrostatic_bulk_modulus_GPa": 78.9}, "structure": {"cell": {"a": 5.575, "b": 5.648, "c": 5.658, "alpha": 92.71, "beta": 118.37, "gamma": 118.22}, "sites": [["Bi", "1a", 0, 0, 0], ["Bi", "1a", 0.0176, 0.5134, 0.508], ["Fe", "1a", 0.4565, 0.2314, 0.674], ["Ti", "1a", 0.4457, 0.7281, 0.164], ["O", "1a", 0.3072, 0.3964, 0.8501], ["O", "1a", 0.3477, 0.4745, 0.3561], ["O", "1a", 0.47, 0.0343, 0.3543], ["O", "1a", 0.4699, 0.9193, 0.8536], ["O", "1a", 0.901, 0.8903, 0.3372], ["O", "1a", 0.9512, 0.5729, 0.8694]], "relaxed_in": "r²SCAN+U (U = 2.5 eV on Fe and 1.4 eV on Ti)", "starting_structure": "a calculated one from the Materials Project"}, "ground_state": {"method": "r²SCAN+U", "program": "dft", "energy_above_hull_meV_per_atom": 39, "band_gap_eV": 1.85, "band_gap_with_spin_orbit_eV": 1.44, "magnetic_order": "antiferromagnetic"}, "notes_on_the_results": {"notes": ["With 2% less and more volume (steps of 0.02 in ln V), and the shape and atoms relaxed, in the same magnetic order, the pressure changes by +1.77 and −1.38 GPa, which is a bulk modulus of 78.9 GPa. Each 1% of volume changes a by 0.01%, b by 0.21% and c by 0.41%, and the angles too.", "The r²SCAN+U gap changes by −29 meV when squeezed and by +42 meV when stretched. Those make no single slope. The squeezed side alone gives a dE/d ln V of 1.47 eV and the stretched side 2.12, and neither counts as a result.", "The least direct gap changes by −28 meV when squeezed and by +24 meV when stretched, so its dE/d ln V is 1.30 eV and its dE/dP is −16.5 meV per GPa.", "The integral of the spin density's size, which is 0.40 μB per atom, changes by +0.01% when squeezed and by +0.02% when stretched, so d ln m/d ln V is 0.00.", "The remaining notes are on the crystal's structure and ground state.", "The crystal's relaxation began in space group R3 with 10 atoms in the primitive cell, and didn't keep that symmetry."]}, "run_times": {"this_property": ["r²SCAN+U relaxation in a fixed cell, 11 runs (20 atoms, 150 k-points, spin-polarised): from 1.9 min (4 steps) to 2.9 min (6 steps) on 16 vCPUs (AMD EPYC), summing to 28 min.", "r²SCAN+U single point with band energies, 3 runs (20 atoms, 150 k-points, bands at 82 k-points, spin-polarised): 67 to 73 s each on 16 vCPUs (AMD EPYC), summing to 3.5 min.", "Together these used 8.4 vCPU-hours."]}}